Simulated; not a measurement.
{"formula": "ZrSnGe2O7", "space_group": "C2", "property": "second-order optical susceptibility", "method": {"name": "r²SCAN perturbation theory to third order, for the electrons at low frequency with the ions held", "program": "The DFT code, with our own scripts for the figures over directions", "known_error": "In our tests on 17 crystals with gaps over 1.5 eV in r²SCAN, a main entry was typically 15% from the one measured with infrared light and at worst 3 times it, in NaNO₂, and small entries were far rougher."}, "notes": ["The response has local fields but no excitons, and keeps r²SCAN's own gap, which is about 3.4 eV on its k-mesh, though a mesh can miss the band edges.", "d is half of χ⁽²⁾, in Voigt's notation with x along a, y along b and z normal to both. Symmetry, and Kleinman's at low frequency, gives the entries that aren't listed, and all change sign in the inverted crystal.", "A powder's d is Kurtz and Perry's root mean square over orientations, which ignores phase matching. The largest d is a size, without its sign.", "Where a cation has a lone pair, as Pb, Bi and Sn can, r²SCAN can greatly overstate the polar distortion, as it did in PbTiO₃ and Sn₂P₂S₆.", "The values leave out spin–orbit coupling.", "The remaining notes are on the crystal's structure and ground state.", "The gap in r²SCAN is typically 20 to 30% too narrow, by our tests."], "caution": "Some of these results are doubtful; see the notes after them.", "values": {"powder_d_pm_per_V": 3.34, "largest_d_with_pump_and_harmonic_polarised_alike_pm_per_V": 7.0, "light_polarised_for_that_d": "along b", "d_pm_per_V": {"d22": 7.0, "d23": 1.5, "d16": -1.48, "d14": -1.0}, "refractive_indices_for_light_polarised": {"at θ = 5° from z and φ = 180° from x": 2.001, "along b": 2.044, "at θ = 85° from z and φ = 0° from x": 2.107}, "miller_ratio_pm_per_V": 0.101}, "structure": {"cell": {"a": 7.2, "b": 8.723, "c": 4.869, "beta": 100.3}, "sites": [["Zr", "2a", 0, 0, 0], ["Sn", "2a", 0, 0.4004, 0], ["Ge", "4c", 0.2196, 0.6837, 0.432], ["O", "2b", 0, 0.6179, 0.5], ["O", "4c", 0.1255, 0.1995, 0.2478], ["O", "4c", 0.1892, 0.849, 0.2248], ["O", "4c", 0.1984, 0.0336, 0.7517]], "relaxed_in": "r²SCAN", "starting_structure": "a calculated one from the Open Quantum Materials Database"}, "ground_state": {"method": "r²SCAN", "program": "dft", "energy_above_hull_meV_per_atom": 94, "magnetic_order": "none"}, "notes_on_the_results": {"notes": ["Miller's ratio is the powder's d over the cube of the mean linear susceptibility. The run bounds its own numerical error at 0.01 pm/V in an entry of d.", "A vibration at Γ is imaginary, at 41i cm⁻¹, so in r²SCAN the crystal would distort, unless zero-point motion or heat holds it. The values are for the structure as it stands."]}, "run_times": {"this_property": ["r²SCAN DFPT Raman tensors and χ⁽²⁾ with their ground state (11 atoms, 36 k-points, 80-point k-mesh for the density and further k-points of its own for the field's response): 1.7 min on 16 vCPUs (Intel Xeon)."]}}